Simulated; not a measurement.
{"formula": "SrCuSb", "space_group": "P6_3/mmc", "property": "self-trapping of a carrier as a small polaron", "of": {"carrier": "electron"}, "method": {"name": "r²SCAN+rVV10 supercell at one k-point, searched from several distortions in PBEsol, with the carrier's self-interaction avoided by taking its energy from an orbital of the distorted, neutral cell and its forces from a run with a twentieth of it", "program": "VASP 6.6.1, with our DFT code for the permittivities", "known_error": "In 34 cases in oxides and halides, of which only three were free holes, it agreed with measurement on whether a carrier traps itself."}, "notes": ["A starting distortion around a single atom was calculated for Sr and Cu, and for no other element.", "The values leave out spin–orbit coupling."], "caution": "The crystal's structure or ground state is in some doubt; see the notes after the results.", "values": {"trapping_energy_eV": 0.0}, "structure": {"cell": {"a": 4.494, "c": 8.806}, "sites": [["Sr", "2a", 0, 0, 0], ["Cu", "2c", "1/3", "2/3", 0.25], ["Sb", "2d", "1/3", "2/3", 0.75]], "relaxed_in": "r²SCAN+rVV10", "starting_structure": "a calculated one from the Materials Project"}, "ground_state": {"method": "r²SCAN+rVV10", "program": "our DFT code", "energy_above_hull_meV_per_atom": 0, "magnetic_order": "none"}, "notes_on_the_results": {"notes": ["The supercell has 48 atoms, and its images lie 11.8 Å apart. In that cell, at one mean-value k-point, away from Γ, VASP relaxed two starting distortions with PBEsol, in which none bound the electron, and then the likeliest of them with r²SCAN+rVV10. In r²SCAN+rVV10, at that k-point, the undistorted cell's lowest empty orbital is 52% on Sr, 37% on Cu and 11% on Sb, counting only what lies within spheres about the atoms, which would miss much of it if it is s-like.", "No self-trapped electron was found. From the likeliest starting structure it spread too far to count as localised in both functionals, even when the forces that it exerts on the atoms were artificially increased. So the trapping energy is given as 0. A large polaron, wider than the cell, isn't ruled out.", "The remaining notes are on the crystal's structure and ground state.", "In r²SCAN+rVV10, a gap as narrow as this crystal's is often half the real one, or less.", "Spin–orbit coupling takes the ground state's density of states at the Fermi level from 0.00 to 0.09 per eV per atom."]}, "run_times": {"this_property": ["Our DFT code, r²SCAN single point, 2 runs (6 atoms): 6 s (75 k-points) and 8 s (405 k-points) on 4 vCPUs (AMD EPYC).", "Our DFT code, r²SCAN single point with band energies, 3 runs (6 atoms, 196 k-points): from 8 s (bands at 12 k-points) to 12 s (bands at 77 k-points) on 4 vCPUs (AMD EPYC), summing to 28 s.", "Our DFT code, r²SCAN DFPT Γ-point phonons, permittivity and Born charges with their ground state (6 atoms, 405 k-points, 1,372-point k-mesh for the density and further k-points of its own for the field's response): 2.2 min on 16 vCPUs (AMD EPYC)."]}}